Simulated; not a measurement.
{"formula": "TiV2Sn", "space_group": "P4_2/mmc", "property": "plasma frequency and Fermi velocity", "method": {"name": "r²SCAN", "program": "The DFT code and BoltzTraP2 26.3.1", "known_error": "In our tests on 28 metals, its plasma frequencies missed the measured ones by 13% in the median and were mostly too high, most of all in the magnets Fe and FeSn, at 1.7 and 2.6 times the measured."}, "notes": ["BoltzTraP2 interpolated the bands from 637 irreducible k-points. The sums over the Fermi surface are at 300 K, without spin–orbit coupling, averaged over magnetic domains. The plasma frequency is Drude's, unscreened. All electrons are taken to have one mean free path λ, which isn't calculated. Correlations that make electrons heavier are left out.", "These are the figures of the magnetic order that is given, and can change much with that order.", "The remaining notes are on the crystal's structure and ground state.", "r²SCAN can give a metal moments that are too large, or that the real one lacks, and can choose the wrong order.", "r²SCAN's large moments on V made several metals' volumes over 5% too large in our tests."], "caution": "The crystal's structure or ground state is in some doubt; see the notes after the results.", "values": {"plasma_frequency_eV": 1.73, "rms_fermi_velocity_1e5_m_per_s": 1.83, "resistivity_times_mean_free_path_1e-16_ohm_m2": 33.3, "lowest_plasma_frequency_eV": 1.62, "highest_plasma_frequency_eV": 1.92, "resistivity_times_mean_free_path_along_best_axis_1e-16_ohm_m2": 29.2, "resistivity_times_mean_free_path_along_worst_axis_1e-16_ohm_m2": 35.8}, "structure": {"cell": {"a": 5.107, "c": 5.141}, "sites": [["Ti", "2e", 0, 0, 0.25], ["V", "4k", 0.2436, 0.5, 0.5], ["Sn", "2c", 0, 0.5, 0]], "relaxed_in": "r²SCAN", "starting_structure": "a calculated one from the Open Quantum Materials Database"}, "ground_state": {"method": "r²SCAN", "program": "dft", "energy_above_hull_meV_per_atom": 118, "magnetic_order": "antiferromagnetic"}, "notes_on_the_results": {"notes": ["The plasma frequency is 1.62 eV in the ab plane and 1.92 along c, with a root mean square of 1.73. On their own k-mesh, these sums have 0.57 states per eV and atom at the Fermi level.", "The resistivity times λ is 35.8 × 10⁻¹⁶ Ω m² in the ab plane and 29.2 along c, with a harmonic mean of 33.3.", "The remaining notes are on the crystal's structure and ground state.", "The crystal lies 118 meV per atom above another structure of this formula, one from our own calculations in space group Fm-3m.", "In its magnetic order, a distortion strains the crystal by up to 1.6% and shifts atoms by up to 0.08 Å, which is averaged out in the structure that is given."]}, "run_times": {"this_property": ["r²SCAN single point with band energies, 5 runs (8 atoms, 640 k-points, spin-polarised): from 39 s (bands at 111 k-points) to 88 s (bands at 320 k-points) on 16 vCPUs (Intel Xeon), summing to 5.0 min.", "BoltzTraP2, band interpolation and Boltzmann transport, 3 runs (8 atoms, 8 bands): from 5 s (111 irreducible k-points) to 5 s (637 irreducible k-points) on 4 vCPUs (AMD EPYC), summing to 15 s.", "Together these used 81 vCPU-minutes."]}}